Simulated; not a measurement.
{"formula": "La2Mg4CoPd", "space_group": "Amm2", "property": "magnetic ground state among collinear orders", "method": {"name": "r²SCAN", "program": "dft", "known_error": "On metals of V to Ni other than oxides and halides in our tests, it told rightly whether a magnet has a net moment or is an antiferromagnet in 82 of 96, made strong magnets' net moments 14% too large on average, and gave moments to 13 of 22 that have no magnetic order. Its competing phases and elements may have used any of our builds. Put on one zero, their energies agreed within 0.13 meV per atom in nine of ten, but about one magnetic run in fifty ended in another state."}, "notes": ["The moments are spins alone, and a site's is that within a sphere whose radius is about 0.4 of its atom's shortest bond.", "A label such as La1 counts that element's sites, in the structure's order.", "Moments that are too large can reverse the polarisation's sign, as they do in iron.", "r²SCAN puts the magnetic metals Cr, Fe and Co too low in energy beside many of their compounds, so one that has been made can seem unstable, most of all where that element is among its competing phases.", "In our tests r²SCAN made most magnetic metals' net moments too large, a few by over half. A weak moment can be several times too large, and even a large one may not be real."], "caution": "Some of these results are doubtful; see the notes after them.", "values": {"magnetic_order": "ferromagnetic", "kind_of_order_is_decided_in_this_method": true, "net_moment_μB_per_formula_unit": 1.3, "magnetisation_T": 0.08, "site_moments_μB": {"La1": -0.09, "Co": 1.65}, "spin_polarisation_at_fermi_level_percent": -13, "list_of_orders": [{"order": "parallel spins", "energy_meV_per_magnetic_atom": 0}, {"order": "spins opposed in none of the Co–Co pairs at 4.27 Å, none at 5.62 Å and half at 8.50 Å", "energy_meV_per_magnetic_atom": 7.5}, {"order": "spins opposed in none of the Co–Co pairs at 4.27 Å, none at 5.62 Å and all at 8.50 Å", "energy_meV_per_magnetic_atom": 20}, {"order": "spins opposed in none of the Co–Co pairs at 4.27 Å, all at 5.62 Å and none at 8.50 Å", "energy_meV_per_magnetic_atom": 27}, {"order": "spins opposed in all of the Co–Co pairs at 4.27 Å, half at 5.62 Å and all at 8.50 Å", "energy_meV_per_magnetic_atom": 66}]}, "structure": {"cell": {"a": 8.497, "b": 4.268, "c": 10.397}, "sites": [["La", "2a", 0, 0, 0], ["La", "2b", 0.5, 0, 0.1159], ["Mg", "4c", 0.1945, 0, 0.7135], ["Mg", "4c", 0.3041, 0, 0.4025], ["Co", "2a", 0, 0, 0.2841], ["Pd", "2b", 0.5, 0, 0.832]], "relaxed_in": "r²SCAN", "starting_structure": "a calculated one from the Open Quantum Materials Database"}, "ground_state": {"method": "r²SCAN", "program": "dft", "energy_above_hull_meV_per_atom": 58}, "notes_on_the_results": {"notes": ["By their coarse meshes of k-points, the list's energies can be several meV off.", "The polarisation is averaged over about 0.1 eV, and is negative since it favours the minority spin.", "This is the lowest state found from eight collinear starts. The list's distances and energies, per Co, are from rougher runs with fewer k-points, on the structure relaxed from parallel spins. With the two compared states relaxed and with the full k-points, the best other state of short period (spins opposed in none of the pairs at 4.27 Å, none at 5.62 Å and all at 8.50 Å) lies 15.9 meV per Co higher. An order that turns over less often, as with two layers up and two down, or unevenly, as with one spin in four, lies closer to parallel spins, at +6.9 meV per Co with the full k-points, but isn't counted as the best other state. The list leaves out further states, from +44 up."]}}